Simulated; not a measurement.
{"formula": "VSe2", "space_group": "C2/m", "property": "band gap", "method": {"name": "HSE06, without phonons or spin–orbit coupling", "program": "dft", "known_error": "In our tests HSE06 left no gap in two magnets that are measured to have one of about 1 eV or more."}, "notes": ["The calculation keeps the crystal's symmetry, so it could miss a gap that needs orbitals or charges to order, or atoms to pair.", "The remaining notes are on the crystal's structure and ground state.", "Without a U, r²SCAN+rVV10 can turn an insulating sulfide or selenide with moments into a metal, as r²SCAN did GaV₄S₈ in our tests, though most such metals had no gap in HSE06 either.", "r²SCAN+rVV10 can give a metal moments that are too large, or that the real one lacks, and can choose the wrong order."], "caution": "The crystal's structure or ground state is in some doubt; see the notes after the results.", "values": {"band_gap_eV": 0.0}, "structure": {"cell": {"a": 5.821, "b": 3.438, "c": 6.597, "beta": 107.16}, "sites": [["V", "2a", 0, 0, 0], ["Se", "4i", 0.2517, 0, 0.7556]], "relaxed_in": "r²SCAN+rVV10", "starting_structure": "a calculated one from the Open Quantum Materials Database"}, "ground_state": {"method": "r²SCAN+rVV10", "program": "dft", "energy_above_hull_meV_per_atom": 16, "band_gap_eV": 0.0, "magnetic_order": "ferromagnetic", "kind_of_order_is_decided_in_this_method": false}, "notes_on_the_results": {"notes": ["Neither spin has a gap at the Fermi level in HSE06.", "The remaining notes are on the crystal's structure and ground state.", "Another structure of this formula, one built by analogy with a form of TaSe₂, in space group R3m, lies 11 meV per atom below the crystal.", "Another structure of this formula, one from the Materials Project in space group P-3m1, lies 6 meV per atom below the crystal.", "The magnetic order is undecided, since the lowest states are too close to rank with confidence."]}, "run_times": {"this_property": ["HSE06 single point with band energies, 2 runs (3 atoms, 256 k-points, bands at 6 k-points, spin-polarised): 25 to 29 s each on 16 vCPUs (AMD EPYC).", "PBEsol+U single point, 6 runs (3 atoms, 42 k-points, spin-polarised): 4 to 6 s each on 4 vCPUs (AMD EPYC), summing to 34 s.", "PBEsol+U search for the lowest filling of the orbitals (3 atoms, 42 k-points, spin-polarised, light settings): 16 s on 4 vCPUs (AMD EPYC).", "Together these used 18 vCPU-minutes."]}}